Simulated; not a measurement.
{"formula": "ScGaSn", "space_group": "Cmcm", "property": "orbital make-up of the electronic states", "method": {"name": "r²SCAN, with Löwdin's projections of the states", "program": "our DFT code", "known_error": "In our tests on 61 crystals, our DFT code and VASP agreed within 0.05 eV on a centre and 1 point on a share nine times in ten, but another choice of orbitals often changes a share by 10 to 60% of itself, and typically moves a centre by 0.1 eV, or by 0.3 for an early metal's d and 0.7 for a metal's p."}, "notes": ["Our DFT code projects the states on free atoms' orbitals, made orthogonal by Löwdin's method, and our own script averages over energy, so counts and shares are approximate.", "A shell's centre is the mean energy of the middle 80% of its filled states, over all its element's atoms, and its marks are the means around their 10% and 90% points. Its count includes its share of the bonds, so a formally empty shell has one too.", "Energies are from the Fermi level, and states are counted down to −17 eV. A shell may have gaps between its marks, so its centre is a mean and needn't be a level. Weight in a distant band can pull a mark far out, and the centre too.", "Densities of states are of both spins, and are converged to about 5%, except beside narrow peaks and in dips. Those at the Fermi level are averaged over about 0.1 eV, so beside a steep edge they take in its tail.", "The rest of the states lies in shells that aren't named, such as most elements' outer s, or in no orbital, as between the atoms. Most metals' empty p shells aren't projected on, so their neighbours' counts and shares take in part of that weight.", "The d shell of Sc is wide enough to take in part of the neighbours' states, so its weight in the filled states and at the Fermi level can be too high.", "These states are calculated without spin–orbit coupling, which would split Sn 5p."], "structure": {"cell": {"a": 4.157, "b": 14.761, "c": 4.09}, "sites": [["Sc", "4c", 0, 0.0971, 0.25], ["Ga", "4c", 0, 0.7457, 0.25], ["Sn", "4c", 0, 0.4248, 0.25]], "relaxed_in": "r²SCAN", "starting_structure": "a calculated one from the Alexandria database"}, "values": {"filled_shells": {"Sc 3d": {"electrons_per_atom": 2.0, "centre_eV": -1.74, "lower_mark_eV": -5.8, "upper_mark_eV": -0.2}, "Ga 4s": {"electrons_per_atom": 1.2, "centre_eV": -5.71, "lower_mark_eV": -9.0, "upper_mark_eV": -1.9}, "Ga 4p": {"electrons_per_atom": 2.1, "centre_eV": -3.09, "lower_mark_eV": -8.0, "upper_mark_eV": -0.5}, "Sn 5s": {"electrons_per_atom": 1.4, "centre_eV": -7.34, "lower_mark_eV": -9.8, "upper_mark_eV": -3.0}, "Sn 5p": {"electrons_per_atom": 2.8, "centre_eV": -2.86, "lower_mark_eV": -7.1, "upper_mark_eV": -0.8}}, "states_at_the_fermi_level_per_eV_per_atom": 0.5, "mean_states_per_eV_per_atom_in_ranges_from_the_fermi_level": {"−1.5 to 0 eV": 0.59, "−0.3 to 0 eV": 0.5, "0 to 0.3 eV": 0.49, "0 to 1.5 eV": 0.47}, "shares_at_the_fermi_level_percent": {"Sc 3d": 54, "Ga 4p": 23, "Sn 5p": 13, "Ga 4s": 4, "Sn 5s": 2, "the rest": 4}, "states_at_the_fermi_level_per_eV_per_atom_of_its_element": {"Sc 3d": 0.81, "Ga 4s": 0.053, "Ga 4p": 0.35, "Sn 5s": 0.027, "Sn 5p": 0.2}}, "ground_state": {"method": "r²SCAN", "program": "our DFT code", "energy_above_hull_meV_per_atom": 108, "magnetic_order": "none"}, "notes_on_the_results": {"notes": ["Within 1.5 eV of the Fermi level the density of states, per eV and atom and averaged over about 0.1 eV, is highest (0.64) at −0.45 eV. Within 1.5 eV of the Fermi level it is lowest (0.35) at +1.35 eV."]}, "run_times": {"this_property": ["Our DFT code, r²SCAN single point with density of states (6 atoms, 9×9×9 k-mesh, 16×16×16 k-mesh for the density of states): 13 s on 16 vCPUs (AMD EPYC)."]}}